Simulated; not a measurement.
{"property": "adsorption energy", "adsorbate": "AlCl3", "adsorbate_name": "aluminium trichloride", "adsorbate_formula": "AlCl3", "surface": "bare ZrN(100)", "series": ["Adsorption of the methylaluminium chlorides on bare ZrN(100), changing the number of Cl", "Adsorption of compounds of Al on bare ZrN(100), changing the ligands", "Adsorption of AlCl3 on the bare (100) faces of cubic nitrides and carbides, changing the compound"], "definition": "The energy of the slab with one adsorbate, less those of the relaxed clean slab and the free adsorbate, so that a negative one means binding. It has no zero-point, thermal or spin–orbit term.", "method": "Plane-wave PAW DFT, with a dipole correction and Gaussian smearing of 0.2 eV, extrapolated to none. r²SCAN+rVV10 relaxed the slabs at a cutoff of 570 eV with a shifted 2×2 mesh, and their energies are single points with a Γ-centred 3×3 mesh. rev-vdW-DF2 and vdW-DF2 each relaxed the lowest structure and its references again, with no search of its own (so a looser form may be lower in it) and with the slab scaled to its own lattice, at 510 eV (570 for vdW-DF2). The free adsorbate is in a box, at Γ with 0.01 eV of smearing. The DFT code's cutoffs are the middle of a smooth edge, and its single points have its search for lower electronic states. The slab's runs have no spin.", "slab": "The slab was cut from the bulk crystal, with 4 atomic layers. The lowest 2 are held at the bulk's places. Its cell has 52 Zr and 52 N, and one adsorbate on one side, which is 0.73 per nm².", "search": "The learned potential PET-MAD with D3 and another learned potential proposed poses from 208 starts and 48 further moves. DFT took a few steps in 8 trials, and went on to relax 2. The search was for the whole molecule, and didn't look for its reactions, whose products may lie much lower. Starts were put in contact, so a barrier may lie between the gas and a structure here.", "known_errors": "Against 5 measured energies of small molecules on RuO₂, IrO₂ and TiN, r²SCAN+rVV10 failed our check. It missed them by 0.47 eV on average (41% of their mean), mostly binding too strongly. The other methods' errors in the energies were 31% in rev-vdW-DF2, 17% in vdW-DF2 and 36% in RPBE. None of those adsorbates had Al or Cl. Against the RPA on its own structures, on Cu, Ru, Mo and TiN, r²SCAN+rVV10 bound molecules more strongly by 0.42 eV on average (44%, in 38 cases), and atoms and radicals by 0.45 eV (12%, in 17). rev-vdW-DF2 did so by 21% and 13%. In 70 random cases, two searches that were at least as thorough as this one differed by over 0.05 eV in five (by up to 1.2 eV, or about 50%), and in a sixth only one of them found a minimum with the molecule whole. So a lower structure is missed in a few per cent or more. In 25 cases, 1.3 to 2 times the area moved the energy by 0.02 eV on average (1%), and 0.19 at most. On ten metallic faces two more held layers moved CO's and O's energies by 0.06 eV on average (2%), and by 0.13 at most.", "notes": ["The energies count from a single molecule, but its vapour can be largely dimers or larger clusters, from which it would bind less strongly."], "adsorption_energy_eV": {"r²SCAN+rVV10": -3.65, "rev-vdW-DF2": -3.24, "vdW-DF2": -2.78}, "agreement": "The 3 functionals agree on the sign. They span 0.87 eV, or 24% of r²SCAN+rVV10's value.", "the_same_from_half_of_Al2Cl6_eV": {"r²SCAN+rVV10": -2.93, "rev-vdW-DF2": -2.6, "vdW-DF2": -2.29}, "log10_of_the_desorption_rate_per_s": {"about": "Only an estimate, which takes the binding energy for the barrier. Its prefactor of 1e16 per second is assumed, and could be off by two or three powers of ten. Each 0.1 eV of error in the energy is about another, and r²SCAN+rVV10 mostly binds too strongly, so the true rate is probably higher, and may lie outside the range. A reaction may come first.", "150 °C": {"r²SCAN+rVV10": -27, "range_over_the_functionals": [-27, -17]}, "300 °C": {"r²SCAN+rVV10": -16, "range_over_the_functionals": [-16, -8]}}, "in_r²SCAN+rVV10": {"geometry": {"about": "A bond here is a distance within 0.4 Å of the sum of two covalent radii, or 0.3 Å with H.", "binding": "Its Al is bonded to 1 N of the surface; 3 of its Cl are each bonded to 1 Zr of the surface.", "bonds_to_the_surface": {"adsorbate Al (which had bonds to 3 Cl) to surface N (which had bonds to 5 Zr)": {"ang": [1.84], "bond_index_ICOBI": [0.7]}, "adsorbate Cl (which had bonds to 1 Al) to surface Zr (which had 5 N among its neighbours)": {"ang": [2.74, 2.94, 2.94], "bond_index_ICOBI": [0.28, 0.2, 0.2]}}, "height_of_its_lowest_Al_over_the_outermost_N_and_Zr_ang": 2.08, "its_most_changed_bonds_free_and_adsorbed_ang": {"Al–Cl": [[2.066, 2.193], [2.066, 2.167], [2.066, 2.167]]}, "angles_free_and_adsorbed_deg": {"at its bonded Al": [[120.0, 120.0, 120.0], [104.1, 104.1, 120.6]]}, "largest_move_in_the_slab_but_for_H_ang": {"N": 0.19}, "shortest_distance_to_its_periodic_images_ang": 8.01}, "parts_of_the_energy_eV": {"straining_the_slab": 0.37, "straining_the_adsorbate": 1.1, "joining_the_two_in_those_shapes": -5.12}, "rVV10's_term_within_the_whole_eV": -0.45, "bader_charges_e": {"net_on_the_adsorbate's_atoms": -0.08, "at_its_closest_bonds_before_and_after": {"adsorbate Al (which had bonds to 3 Cl)": [2.44, 2.46], "surface N (which had bonds to 5 Zr)": [-1.93, -2.21], "adsorbate Cl (which had bonds to 1 Al)": [-0.81, -0.84], "surface Zr (which had 5 N among its neighbours)": [1.99, 1.98]}}, "dipole_of_the_free_adsorbate_debye": 0.0, "work_function_clean_and_covered_eV": [2.29, 2.91], "d_band_centre_of_the_clean_site_from_the_fermi_level_eV": {"Zr": 1.4}, "vibrations": {"about": "Harmonic and unscaled. The slab is fixed but for atoms bonded to the adsorbate (unless 6.5 or more times as heavy as their partner), so some modes are partly the slab's. The zero-point change is with all of it fixed. The adsorbed list has only modes with over 12% of their kinetic energy on the adsorbate, so it may lack the Al–N stretching against the surface, in which mostly the slab's lighter atom moves. Modes against the surface are rough, and those under 100 cm⁻¹ aren't listed.", "free_per_cm": [626, 624, 385, 200, 146, 145], "adsorbed_per_cm": [692, 501, 451, 386, 242, 230, 219, 212, 198, 186, 165, 159, 156, 139, 133, 120], "change_of_zero_point_energy_on_adsorption_eV": 0.03}, "other_relaxed_structures": [{"binding": "3 of its Cl are each bonded to 1 Zr of the surface; its Al is bonded to 1 N and 1 Zr of the surface.", "closest_bonds": ["adsorbate Cl (which had bonds to 1 Al) to surface Zr (which had 5 N among its neighbours), 2.59 Å", "adsorbate Cl (which had bonds to 1 Al) to surface Zr (which had 5 N among its neighbours), 2.59 Å"], "energy_from_the_same_zero_eV": -3.47}], "structure": {"about": "In Å, from the slab's nearest atom, with z along the outward normal.", "cell_ang": [[11.67, 0.0, 0.0], [0.0, 11.67, 0.0], [0.0, 0.0, 28.0]], "adsorbate": ["Al 0.05 -0.24 1.83", "Cl -1.95 0.15 2.58", "Cl 0.46 -2.30 2.44", "Cl 1.74 0.88 2.58"], "nearest_atoms_of_the_slab": ["N 0.00 0.00 0.00", "Zr 0.46 -2.33 -0.30", "Zr -2.33 -0.43 -0.28", "Zr 2.32 0.49 -0.28", "N 1.80 2.73 -0.24", "N -2.71 1.83 -0.24", "Zr -0.46 2.33 -0.33", "N 0.90 -4.50 -0.21", "N -1.81 -2.70 -0.22", "N 2.71 -1.79 -0.22", "N 4.49 0.92 -0.18", "N -4.50 -0.88 -0.18"]}}, "as_the_other_functionals_relaxed_it": {"rev-vdW-DF2": {"lattice_longer_by_percent": 0.0, "bond_from_its_Al_to_N_ang": 1.86}, "vdW-DF2": {"lattice_longer_by_percent": 2.4, "bond_from_its_Al_to_N_ang": 1.86}}, "orbital_levels_from_the_vacuum_eV": {"about": "An empty level within 1.2 eV of the vacuum is left out.", "r²SCAN+rVV10": {"free_adsorbate": {"highest_filled": -8.32, "lowest_empty": -1.8}}}, "runs_below": "They are those on the slab with its adsorbate, and any that ran out of memory. The references' had like inputs, and are left out with their warnings. The first steps were stopped after six on purpose, which the DFT code can call a failure.", "run_times": ["relaxations with a learned potential, and not DFT (108 atoms): 14 s on one shared H100.", "search for poses with the learned potential PET-MAD-S 1.6.0 and D3 (108 atoms): 1,295 s on 16 vCPUs (AMD EPYC).", "r²SCAN+rVV10 first steps from several poses in the DFT code, 2 runs (108 atoms): 758 to 844 s each on 8 vCPUs (AMD EPYC).", "r²SCAN+rVV10 relaxation (108 atoms): 324 s on 8 vCPUs (AMD EPYC).", "r²SCAN+rVV10 forces at displaced structures, for vibrations, in the DFT code (108 atoms): 4,949 s on 8 vCPUs (AMD EPYC).", "r²SCAN+rVV10 single point, 2 runs (108 atoms): 360 to 446 s each on 16 vCPUs (AMD EPYC, Intel Xeon).", "rev-vdW-DF2 relaxation (108 atoms): 179 s on 8 vCPUs (AMD EPYC).", "rev-vdW-DF2 single point (108 atoms): 106 s on 16 vCPUs (AMD EPYC).", "vdW-DF2 relaxation (108 atoms): 265 s on 8 vCPUs (AMD EPYC).", "vdW-DF2 single point (108 atoms): 128 s on 16 vCPUs (AMD EPYC)."]}